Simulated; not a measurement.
{"formula": "Ti4Nb4Mo3", "space_group": "C2/m", "property": "electric field gradients and quadrupole couplings", "method": {"name": "r²SCAN", "program": "dft", "known_error": "In our tests on 74 crystals, 83 quadrupole couplings of various elements lay typically 10% from the measured ones, and within 25% four times in five, though small ones can be far off."}, "notes": ["The gradients are for atoms at rest. Vzz is the tensor's principal value of largest size. A coupling is the size of eQVzz/h, for the isotope's tabulated quadrupole moment Q (Stone, IAEA, INDC(NDS)-0833, 2021). A site's number counts its element's sites in the structure's order."], "caution": "Some of these results are doubtful; see the notes after them.", "values": {"sites": {"Ti1": {"Vzz_1e21_V_per_m2": 0.59, "asymmetry": 0.19, "isotope": "49Ti", "quadrupole_coupling_size_MHz": 3.55, "highest_NQR_line_MHz": 0.758}, "Ti2": {"Vzz_1e21_V_per_m2": -0.58, "asymmetry": 0.26, "isotope": "49Ti", "quadrupole_coupling_size_MHz": 3.46, "highest_NQR_line_MHz": 0.736}, "Nb1": {"Vzz_1e21_V_per_m2": 3.61, "asymmetry": 0.53, "Vzz_axis": "along a", "isotope": "93Nb", "quadrupole_coupling_size_MHz": 28.0, "highest_NQR_line_MHz": 4.55}, "Nb2": {"Vzz_1e21_V_per_m2": -1.09, "asymmetry": 0.95, "Vzz_axis": "along c (towards a neighbouring Nb)", "isotope": "93Nb", "quadrupole_coupling_size_MHz": 8.44, "highest_NQR_line_MHz": 1.3}, "Mo1": {"Vzz_1e21_V_per_m2": 1.63, "asymmetry": 0.59, "isotope": "95Mo", "quadrupole_coupling_size_MHz": 0.869, "highest_NQR_line_MHz": 0.246}, "Mo2": {"Vzz_1e21_V_per_m2": -2.85, "asymmetry": 0.6, "isotope": "95Mo", "quadrupole_coupling_size_MHz": 1.51, "highest_NQR_line_MHz": 0.428}}}, "structure": {"cell": {"a": 28.674, "b": 4.542, "c": 2.856, "beta": 92.63}, "sites": [["Ti", "4i", 0.0902, 0, 0.7403], ["Ti", "4i", 0.2761, 0, 0.1924], ["Nb", "4i", 0.18, 0, 0.3881], ["Nb", "4i", 0.454, 0, 0.6738], ["Mo", "2a", 0, 0, 0], ["Mo", "4i", 0.3646, 0, 0.9145]], "relaxed_in": "r²SCAN", "starting_structure": "a calculated one from the Alexandria database"}, "ground_state": {"method": "r²SCAN", "program": "dft", "energy_above_hull_meV_per_atom": 39, "magnetic_order": "none"}, "notes_on_the_results": {"notes": ["At Nb2, a coarser mesh of k-points changes the gradient by 18%.", "By Löwdin's projections, Nb1's d orbitals hold 4.51 electrons, and dxy + dx²−y² − (dxz + dyz)/2 − dz² is −0.05, with z along the axis of Vzz; Nb2's d orbitals hold 4.39 electrons, and dxy + dx²−y² − (dxz + dyz)/2 − dz² is 0.00, with z along the axis of Vzz. These counts move charge from anions to cations, so they compare only between sites with like neighbours, and to about 0.03 electron. A positive imbalance makes Vzz more positive, but uneven p orbitals, which aren't counted, often outweigh it.", "At Ti1, Ti2, Mo1 and Mo2, a coarser mesh of k-points may change the gradient by up to a quarter, or by 0.04 × 10²¹ V/m² where it is small.", "Where the asymmetry is near 1, Vzz's sign and axis say little."]}, "run_times": {"this_property": ["r²SCAN single point with electric field gradients, 2 runs (11 atoms): 14 s (480 k-points) and 23 s (990 k-points) on 16 vCPUs (AMD EPYC).", "r²SCAN single point (11 atoms, 480 k-points): 20 s on 16 vCPUs (AMD EPYC).", "Together these used 15 vCPU-minutes."]}}